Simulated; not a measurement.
{"formula": "TiO2", "space_group": "I4_1/amd", "property": "relaxed structure and ground state", "method": {"name": "rev-vdW-DF2", "program": "VASP 6.6.1", "in_general": "The crystal is relaxed with density functional theory in VASP, a plane-wave PAW code, using rev-vdW-DF2, a nonlocal van der Waals functional, with spin. DFT starts from a learned potential's guess (PET-MAD or PET-OMat) where that lies near the starting structure, and from the starting structure too where the guess goes far. A few collinear magnetic orders are tried wherever a moment survives, and the relaxation keeps the starting symmetry unless such an order lowers it. All this is at 0 K, for perfectly ordered crystals, without zero-point energy, spin–orbit coupling or a Hubbard U. VASP gives the energies, forces and stresses, and our own optimiser moves the atoms and the cell, with the stress corrected for the finite cutoff."}, "values": {"volume_Å3_per_atom": 11.48, "density_g_per_cm3": 3.85, "formation_energy_eV_per_atom": -3.222, "band_gap_eV": 2.06, "least_direct_gap_eV": 2.42, "magnetic_order": "none"}, "structure": {"origin_choice": 2, "cell": {"a": 3.793, "c": 9.571}, "sites": [["Ti", "4a", 0, 0.75, 0.125], ["O", "8e", 0, 0.25, 0.0831]], "relaxed_in": "rev-vdW-DF2", "starting_structure": "a measured one from the Crystallography Open Database", "before_relaxation": {"space_group": "I4_1/amd", "origin_choice": 2, "cell": {"a": 3.785, "c": 9.52}, "sites": [["Ti", "4a", 0, 0.75, 0.125], ["O", "8e", 0, 0.25, 0.0852]]}}, "measured": ["Measured at 298 K: a = 3.785 Å and c = 9.520 Å (Rezaee et al., CrystEngComm, 2011; COD 7206075). The relaxed volume is 1.0% larger. In the measured cell, the relaxed fractional coordinates put every atom within 0.02 Å of its measured place."], "notes_on_the_results": {"notes": ["Relaxed TiO₂: space group I4_1/amd, 6 atoms in the primitive cell, 11.48 Å³ per atom, 3.85 g/cm³", "Neighbours: Ti has 6 O (4 at 1.94 and 2 at 1.99 Å) [TiO₆ octahedron, angles 78 to 102°]. O has 3 Ti (2 at 1.94 and 1 at 1.99 Å). The shortest Ti–Ti distance is 3.05 Å.", "Formation energy: −3.222 eV per atom, from ω-Ti (space group P6/mmm; rev-vdW-DF2 puts this form 11 meV per atom lower than hcp Ti) and O₂ molecules.", "Magnetism: no moments survive from a start with parallel spins.", "Band gap (rev-vdW-DF2): 2.06 eV, indirect, from a point near k = (0.44, 0.44, 0) to Γ. The least direct gap is 2.42 eV, at a point near k = (0, 0, 0.56). Here k is in the reciprocal axes of the conventional cell."]}, "run_times": {"this_calculation": ["VASP, rev-vdW-DF2 single point, 2 runs (6 atoms): 39 s (75 k-points, spin-polarised, light settings) and 50 s (288 k-points) on 16 vCPUs.", "The learned potential PET-OMat, finite-difference Hessian to precondition DFT's relaxation (6 atoms): 7 s on 4 vCPUs (Intel Xeon).", "VASP, rev-vdW-DF2 relaxation (6 atoms, 75 k-points, 3 steps): 48 s on 16 vCPUs (AMD EPYC).", "VASP, rev-vdW-DF2 single point with band energies (6 atoms, 147 k-points, bands at 115 k-points): 47 s on 16 vCPUs (Intel Xeon).", "Together these used 50 vCPU-minutes."]}}